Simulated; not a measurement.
{"formula": "C8H12Cl2N4Zn", "space_group": "P-1", "property": "orbital make-up of the electronic states", "method": {"name": "r²SCAN+rVV10, with Löwdin's projections of the states", "program": "our DFT code", "known_error": "In our tests on 61 crystals, our DFT code and VASP agreed within 0.05 eV on a centre and 1 point on a share nine times in ten, but another choice of orbitals often changes a share by 10 to 60% of itself, and typically moves a centre by 0.1 eV, or by 0.3 for an early metal's d and 0.7 for a metal's p."}, "notes": ["Our DFT code projects the states on free atoms' orbitals, made orthogonal by Löwdin's method, and our own script averages over energy, so counts and shares are approximate.", "A shell's centre is the mean energy of the middle 80% of its filled states, over all its element's atoms, and its marks are the means around their 10% and 90% points. Its count includes its share of the bonds, so a formally empty shell has one too.", "What a shell has below the lowest energy that is counted, as in the 2s bands of N, O and F, is left out, so its count can be short.", "In our tests against measurement (in arXiv:1505.05245 and arXiv:2007.11150), r²SCAN put the d states of Zn and Cd 1.6 to 3.2 eV too high.", "Energies are from the valence-band top, and states are counted down to −12 eV, or −17 for Zn 3d. A shell may have gaps between its marks, so its centre is a mean and needn't be a level. Weight in a distant band can pull a mark far out, and the centre too.", "The shares of the highest filled and the lowest empty state are means over any states that are degenerate with them. Those within 0.3 eV can differ, since a flatter band nearby can outweigh that state.", "The rest of the states lies in shells that aren't named, such as most elements' outer s, or in no orbital, as between the atoms. Most metals' empty p shells aren't projected on, so their neighbours' counts and shares take in part of that weight.", "The remaining notes are on the crystal's structure and ground state.", "In a crystal of molecules, the gap in r²SCAN+rVV10 was typically 35 to 45% narrower than by G₀W₀ in our tests."], "values": {"filled_shells": {"Zn 3d": {"electrons_per_atom": 10.0, "centre_eV": -4.55, "lower_mark_eV": -5.1, "upper_mark_eV": -3.0}, "C 2p": {"electrons_per_atom": 2.8, "centre_eV": -5.33, "lower_mark_eV": -9.5, "upper_mark_eV": -1.8}, "N 2p": {"electrons_per_atom": 3.7, "centre_eV": -4.4, "lower_mark_eV": -9.2, "upper_mark_eV": -0.7}, "H 1s": {"electrons_per_atom": 0.7, "centre_eV": -5.5, "lower_mark_eV": -9.7, "upper_mark_eV": -2.4}, "Cl 3p": {"electrons_per_atom": 5.7, "centre_eV": -1.12, "lower_mark_eV": -3.1, "upper_mark_eV": -0.5}}, "shares_within_0.3_eV_of_the_valence_band_top_percent": {"N 2p": 45, "Cl 3p": 22, "Zn 3d": 12, "C 2p": 8, "H 1s": 5, "the rest": 8}, "shares_within_0.3_eV_of_the_conduction_band_bottom_percent": {"N 2p": 50, "C 2p": 41, "H 1s": 3, "Cl 3p": 1, "the rest": 4}, "shares_of_the_highest_filled_state_percent": {"N 2p": 46, "Cl 3p": 21, "Zn 3d": 12, "C 2p": 9, "H 1s": 4, "the rest": 8}, "shares_of_the_lowest_empty_state_percent": {"N 2p": 52, "C 2p": 40, "H 1s": 3, "the rest": 4}}, "structure": {"cell": {"a": 6.874, "b": 8.867, "c": 9.891, "alpha": 70.19, "beta": 75.08, "gamma": 84.02}, "sites": [["Zn", "2i", 0.1809, 0.3708, 0.1721], ["C", "2i", 0.0609, 0.9234, 0.7014], ["C", "2i", 0.1519, 0.0768, 0.6813], ["C", "2i", 0.1491, 0.8323, 0.5981], ["C", "2i", 0.1663, 0.5934, 0.5543], ["C", "2i", 0.191, 0.0813, 0.0775], ["C", "2i", 0.2904, 0.8944, 0.465], ["C", "2i", 0.3068, 0.6573, 0.421], ["C", "2i", 0.3811, 0.1776, 0.9929], ["N", "2i", 0.0876, 0.1441, 0.1946], ["N", "2i", 0.0859, 0.6817, 0.6401], ["N", "2i", 0.3318, 0.3496, 0.9646], ["N", "2i", 0.3664, 0.8082, 0.3755], ["H", "2i", 0.0522, 0.1458, 0.7446], ["H", "2i", 0.0909, 0.0967, 0.0035], ["H", "2i", 0.1172, 0.4703, 0.593], ["H", "2i", 0.1944, 0.1509, 0.5651], ["H", "2i", 0.2277, 0.9535, 0.1197], ["H", "2i", 0.2363, 0.3873, 0.8956], ["H", "2i", 0.2922, 0.0505, 0.719], ["H", "2i", 0.342, 1.0168, 0.4279], ["H", "2i", 0.3693, 0.5842, 0.3509], ["H", "2i", 0.4462, 0.1501, 0.8906], ["H", "2i", 0.4583, 0.4162, 0.9153], ["H", "2i", 0.4925, 0.1474, 0.0598], ["Cl", "2i", 0.1284, 0.6431, 0.1077], ["Cl", "2i", 0.4313, 0.3123, 0.2975]], "relaxed_in": "r²SCAN+rVV10", "starting_structure": "a measured one from the Crystallography Open Database"}, "ground_state": {"method": "r²SCAN+rVV10", "program": "our DFT code", "energy_above_hull_meV_per_atom": 189, "magnetic_order": "none"}, "notes_on_the_results": {"notes": ["The remaining notes are on the crystal's structure and ground state.", "Its volume ends 6% smaller than in the measured structure from which it began. The calculation leaves out thermal and zero-point expansion."]}, "run_times": {"this_property": ["Our DFT code, r²SCAN+rVV10 single point with density of states (54 atoms, 36 k-points, 378-point k-mesh for the density of states): 83 s on 16 vCPUs (AMD EPYC)."]}}